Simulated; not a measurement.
{"formula": "FeRhTeO6", "space_group": "P4_2nm", "property": "a calculation that gave no result", "of": {"calculation": "magnetocrystalline anisotropy", "settings": {"functional": "r2SCAN", "self-consistent": false}}, "method": {"name": "magnetocrystalline anisotropy, for the crystal as relaxed in r²SCAN+U (U = 2.5 eV on Fe)", "program": "dft"}, "notes": ["The remaining notes are on the crystal's structure and ground state.", "In our tests on oxides, the gap in r²SCAN with a U missed measured ones by 0.5 eV on average, and was about as often too wide as too narrow.", "r²SCAN+U can choose the wrong magnetic order, or give one to a crystal that really has none."], "structure": {"cell": {"a": 4.616, "c": 9.185}, "sites": [["Fe", "2a", 0, 0, 0], ["Rh", "2a", 0, 0, 0.33], ["Te", "2a", 0, 0, 0.6652], ["O", "4c", 0.1901, 0.1901, 0.8272], ["O", "4c", 0.1917, 0.1917, 0.503], ["O", "4c", 0.2019, 0.2019, 0.1613]], "relaxed_in": "r²SCAN+U (U = 2.5 eV on Fe)", "starting_structure": "a calculated one from the Alexandria database"}, "ground_state": {"method": "r²SCAN+U", "program": "dft", "energy_above_hull_meV_per_atom": 0, "magnetic_order": "antiferromagnetic"}, "notes_on_the_results": {"notes": ["The anisotropy is not settled, since the spins' response to spin–orbit coupling comes out unstable. An unstable response may be the method's fault, or the calculated collinear order may be no minimum."]}, "run_times": {"this_calculation": ["r²SCAN single point with force-theorem magnetic anisotropy, stopped by an error, 3 runs (36 atoms, 45 k-points, spin-polarised): 2.9 to 3.8 min each on 16 vCPUs (AMD EPYC), summing to 9.7 min."]}}